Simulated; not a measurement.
{"formula": "BaS", "space_group": "Fm-3m", "property": "large polarons", "method": {"name": "r²SCAN+rVV10, by Fröhlich's model and Feynman's solution of it, from the band masses, the Born charges and the vibrations at Γ, with the response to a field in r²SCAN", "program": "dft", "known_error": "In our tests on six simple semiconductors and halides, the electrons' coupling lay within 20% of the value that follows from measurements in five (listed by Devreese, arXiv:cond-mat/0004497) and was half of it in CuCl (whose measured phonon we took from memory), and holes, edges of d or f bands and compounds of Pb, Bi or Po weren't tested."}, "notes": ["Masses are in electron masses, at the polar phonons' energy from each band edge, and α is the Fröhlich coupling. The model leaves out short-range forces, which can trap a carrier whatever its α.", "The remaining notes are on the crystal's structure and ground state.", "The gap in r²SCAN+rVV10 is typically 20 to 30% too narrow, by our tests."], "structure": {"cell": {"a": 6.392}, "sites": [["Ba", "4a", 0, 0, 0], ["S", "4b", 0.5, 0.5, 0.5]], "relaxed_in": "r²SCAN+rVV10", "starting_structure": "a measured one from the Crystallography Open Database"}, "values": {"electron_frohlich_coupling": 2.1, "electron_polaron_binding_meV": 69, "electron_polaron_mass_m_e": 0.69, "hole_frohlich_coupling": 3.03, "hole_polaron_binding_meV": 101, "hole_polaron_mass_m_e": 1.8, "mean_longitudinal_polar_phonon_meV": 32}, "ground_state": {"method": "r²SCAN+rVV10", "program": "dft", "energy_above_hull_meV_per_atom": 0, "magnetic_order": "none"}, "notes_on_the_results": {"notes": ["ε∞ is 4.41 and ε₀ is 12.6, and 1/ε∞ − 1/ε₀, as a mean over directions, is 0.147. The longitudinal polar modes that screen most lie at about 32 meV.", "Electrons, at X: the conductivity mass is 0.44, and α uses ⟨√m⟩² = 0.48. Summed over the polar modes, α is 2.10, and with a mean phonon of 32 meV the length √(ħ/2mω) is 15.8 Å. The polaron is bound by 69.0 meV, and its mass is 0.69. With the band's anisotropy, the coupling is taken to add to the polaron's mass as α = 2.33 would in a round band. By direction and band, the masses run from about 0.33 to 1.2 or more, so one mass stands for them only roughly.", "Holes, at Γ: the conductivity mass is 0.90, and α uses ⟨√m⟩² = 0.99, over 3 bands. Summed over the polar modes, α is 3.03, and with a mean phonon of 32 meV the length √(ħ/2mω) is 11.0 Å. The polaron is bound by 101 meV, and its mass is 1.8. The bands' mixing, which is left out, would make the polaron heavier. By direction and band, the masses run from about 0.24 to 3.0 or more, so one mass stands for them only roughly. Another valley, 0.11 eV further from the gap, is left out."]}, "run_times": {"this_property": ["r²SCAN+rVV10 finite-difference Γ-point phonons with their ground state (2 atoms, 6×6×6 k-mesh): 12 s on 4 vCPUs (Intel Xeon).", "r²SCAN DFPT permittivity and Born charges with their ground state (2 atoms, 6×6×6 k-mesh, 6×6×6 k-mesh for the field's response in a reduced basis): 13 s on 4 vCPUs (Intel Xeon).", "r²SCAN+rVV10 single point with band energies, 5 runs (2 atoms, 5×5×5 k-mesh): from 2 s (bands at 49 k-points) to 5 s (bands at 9 k-points) on 4 vCPUs, summing to 17 s.", "Together these used 2.8 vCPU-minutes."]}}